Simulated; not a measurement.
{"material": "ScIr on InGaAs₂(001)", "family": "metallic compounds on III–V and II–VI semiconductors", "design": {"semiconductor": "InGaAs2", "face": "(001)", "contact": "ScIr"}, "name": "ScIr on InGaAs₂(001)", "semiconductor": "InGaAs2", "semiconductor_face": "(001)", "contact": "ScIr", "contact_structure": "relaxed from COD 1537629", "contact_space_group": "Pm-3m", "spin": "none, so any magnetic order is left out", "terminating_element": null, "segregated_element": null, "method": "Periodic cells of alternating semiconductor and contact, each with two interfaces and its own orientation of the contact, which takes the strain. The learned potential PET-MAD chose each cell's endings and arrangement. Our DFT code then relaxed all but the semiconductor's middle in r²SCAN (PAW, 480 eV). A barrier joins r²SCAN's Fermi level to the bulk's HSE06 band edges through the electrostatic potential in that middle, with spin–orbit coupling in the valence edge. It and the interface energy are means of the cell's two interfaces. The interface energy is against the bulk semiconductor and the strained contact, whose strain energy is the learned potential's, at the chemical potentials given, which are in the middle of any range that is left free, and against the pure element for any added atoms. That with no reservoir has each cell at the potentials that favour it least, of those that the two crystals allow with the difference between the two mixed elements held as given. A relaxation has settled once its forces are under 0.12 eV/Å and the next step promises under 0.03 eV, or once they are under 0.35 eV/Å and two steps have gained under 0.03 eV.", "check_against_measurements": {"summary": "This method failed its comparison with measurements on such contacts. Against 47 published barriers of cleanly laid contacts on III–V crystals, nearly all pure metals and two on an antimony-covered face, it was 0.30 eV off (root mean square), and 0.19 eV too low on average. The difference between two contacts on one crystal was 0.22 eV off, which is worse than the 0.17 eV of predicting none, though the difference between two semiconductors under one metal did beat that. These compounds, the ordered alloys and interface energies are unchecked. So these values are this method's, and aren't known to be a real contact's.", "properties": {}}, "notes": ["arsenic's chemical potential is against its layers as r²SCAN relaxed them, which lie much further apart than in grey arsenic", "every interface is clean and at 0 K; the search lets the outer 3 to 4 Å of each crystal mix, which for a reactive metal can take up most or all of the contact, as that may be only 11 Å thick", "the search is short and can miss the lowest arrangement, and the barriers have no image lowering or band bending", "the k-mesh is shifted to leave out the zone's centre, so states at a band's very edge aren't sampled; a negative barrier means that the Fermi level lies in the band, and its size is rough", "VASP supplied the band edges' small steps from the k-mesh to the true extrema, and the spin–orbit shift", "the two mixed elements' chemical potentials differ as the energies of formation of InAs and GaAs do, or as nearly as the contact allows", "InGaAs₂ is an ordered crystal, which stands for the alloy with equal parts"], "caution": "Some of these results are doubtful; see the notes after them.", "electron_barrier_eV": -0.17, "hole_barrier_eV": 0.69, "hse06_band_gap_eV": 0.52, "interface_energy_J_per_m2": 0.43, "interface_energy_with_no_reservoir_J_per_m2": 1.63, "values_are": "means over the cells", "cells_without_a_result": 0, "barrier_standard_error_eV": 0.15, "barrier_standard_error_is": "from the difference between a cell's two interfaces", "chemical_potentials_against_the_elements_eV": {"In": -0.36, "Ga": -0.49, "As": -0.36, "Sc": -1.14, "Ir": -1.14}, "cells": [{"contact_face": "(100)", "contact_strains_percent": [2.2, 2.2], "area_angstrom2": 86.3, "formula": "As46Ga20In20Ir32Sc42", "electron_barrier_eV": -0.23, "hole_barrier_eV": 0.75, "interface_energy_J_per_m2": 0.31, "rough_electron_barriers_at_the_semiconductors_upper_and_lower_faces_from_the_field_in_its_middle_eV": [-0.43, -0.03], "k_mesh": [4, 4, 1], "largest_force_eV_per_angstrom": 0.066, "relaxation_settled": true, "thickest_mixed_layer_angstrom": 2.1, "contact_atoms": 74, "contact_atoms_over_3.6_angstrom_from_the_semiconductors": 49, "structure_from_the_learned_potential": {"lattice_angstrom": [[4.154, 8.308, 0.0], [-8.308, 4.154, 0.0], [-0.24, -4.164, 40.697]], "species": ["Sc", "Sc", "Sc", "Sc", "Sc", "Sc", "Sc", "Sc", "Ir", "Ir", "Ir", "Ir", "Ir", "Ir", "Ir", "Ir", "Sc", "Sc", "Sc", "Sc", "Sc", "Sc", "Sc", "Sc", "As", "As", "As", "As", "As", "As", "Sc", "In", "In", "In", "In", "In", "As", "As", "As", "As", "As", "Ga", "Ga", "Ga", "Ga", "Ga", "As", "As", "As", "As", "As", "In", "In", "In", "In", "In", "As", "As", "As", "As", "As", "Ga", "Ga", "Ga", "Ga", "Ga", "As", "As", "As", "As", "As", "In", "In", "In", "In", "In", "As", "As", "As", "As", "As", "Ga", "Ga", "Ga", "Ga", "Ga", "As", "As", "As", "As", "As", "In", "In", "In", "In", "In", "As", "As", "As", "As", "As", "Ga", "Ga", "Ga", "Ga", "Sc", "Ga", "As", "As", "As", "As", "As", "Sc", "Sc", "Sc", "Sc", "Sc", "Sc", "Sc", "Sc", "Ir", "Ir", "Ir", "Ir", "Ir", "Ir", "Ir", "Ir", "Sc", "Sc", "Sc", "Sc", "Sc", "Sc", "Sc", "Sc", "Ir", "Ir", "Ir", "Ir", "Ir", "Ir", "Ir", "Ir", "Sc", "Sc", "Sc", "Sc", "Sc", "Sc", "Sc", "Sc", "Ir", "Ir", "Ir", "Ir", "Ir", "Ir", "Ir", "Ir"], "cartesian_positions_angstrom": [[-1.757, 4.925, -17.283], [-5.898, 7.017, -17.252], [1.372, 5.974, -17.234], [0.326, 9.074, -17.228], [-0.709, 1.805, -17.209], [-3.817, 11.179, -17.22], [-2.783, 8.05, -17.243], [-4.868, 3.894, -17.205], [-2.829, 2.797, -15.674], [-4.839, 9.114, -15.668], [0.33, 3.884, -15.646], [-3.848, 5.973, -15.612], [-0.704, 7.018, -15.644], [2.401, 8.041, -15.658], [-6.916, 4.952, -15.619], [-1.729, 10.126, -15.64], [-1.796, 4.873, -14.182], [-5.881, 7.135, -14.059], [0.286, 9.071, -13.964], [1.332, 5.858, -13.975], [-3.781, 11.174, -14.026], [-0.727, 1.929, -13.947], [-2.8, 8.002, -14.053], [-4.746, 3.919, -13.897], [-1.794, 10.096, -12.696], [-0.911, 6.717, -12.54], [-6.82, 5.112, -12.687], [2.405, 8.01, -12.914], [-2.421, 3.334, -12.096], [-6.036, 8.641, -11.689], [-0.305, 4.595, -10.957], [-6.177, 6.291, -10.349], [-2.144, 1.432, -10.267], [2.187, 6.771, -10.178], [-2.083, 7.13, -10.099], [-2.078, 9.908, -10.069], [-0.013, 2.125, -8.783], [0.008, 6.195, -8.667], [-4.13, 6.204, -8.731], [0.037, 10.361, -8.628], [-4.125, 10.467, -8.582], [-4.114, 4.15, -7.314], [-4.218, 8.297, -7.317], [0.058, 0.076, -7.273], [-0.007, 4.125, -7.278], [-0.018, 8.331, -7.238], [-6.185, 4.176, -5.927], [2.058, 4.147, -5.92], [2.1, 8.312, -5.931], [-2.07, 4.156, -5.925], [-2.121, 8.293, -5.933], [-2.077, 10.385, -4.323], [-6.231, 6.231, -4.323], [2.077, 6.231, -4.323], [-2.077, 2.077, -4.323], [-2.077, 6.231, -4.323], [-4.154, 2.077, -2.726], [-4.154, 6.231, -2.726], [-4.154, 10.385, -2.726], [0.0, 2.077, -2.726], [0.0, 6.231, -2.726], [-4.154, 4.154, -1.363], [-4.154, 8.308, -1.363], [0.0, 0.0, -1.363], [0.0, 4.154, -1.363], [0.0, 8.308, -1.363], [-6.231, 4.154, 0.0], [2.077, 4.154, 0.0], [2.077, 8.308, 0.0], [-2.077, 4.154, 0.0], [-2.077, 8.308, 0.0], [-2.077, 10.385, 1.597], [-6.231, 6.231, 1.597], [2.077, 6.231, 1.597], [-2.077, 2.077, 1.597], [-2.077, 6.231, 1.597], [-4.154, 2.077, 3.195], [-4.154, 6.231, 3.195], [-4.154, 10.385, 3.195], [0.0, 2.077, 3.195], [0.0, 6.231, 3.195], [-4.154, 4.154, 4.557], [-4.154, 8.308, 4.557], [0.0, 0.0, 4.557], [0.0, 4.154, 4.557], [0.0, 8.308, 4.557], [-6.216, 4.131, 5.939], [2.063, 4.169, 5.884], [2.045, 8.363, 5.961], [-2.064, 4.13, 5.968], [-2.058, 8.252, 5.951], [1.898, 6.235, 7.452], [-6.201, 6.268, 7.442], [-1.932, 10.33, 7.503], [-2.043, 6.189, 7.576], [-2.13, 2.103, 7.628], [-4.203, 10.371, 8.943], [0.066, 2.022, 9.075], [-4.167, 6.197, 9.108], [-0.001, 10.357, 9.325], [-0.032, 6.202, 9.394], [-7.494, 4.098, 10.191], [-5.03, 4.168, 10.268], [-4.107, 8.309, 10.346], [0.188, 3.937, 10.581], [2.236, 6.734, 10.842], [0.023, 8.49, 11.067], [-2.311, 8.677, 11.926], [-6.031, 8.431, 11.972], [-4.234, 12.055, 12.49], [-1.124, 3.04, 12.526], [-4.952, 4.912, 12.672], [-7.171, 6.015, 13.75], [2.046, 9.082, 13.782], [-2.005, 11.001, 13.786], [-3.949, 7.116, 13.83], [0.134, 4.959, 13.974], [-0.91, 8.011, 14.012], [-5.125, 10.066, 14.046], [-3.009, 3.935, 14.065], [-4.06, 12.219, 15.44], [0.066, 10.107, 15.463], [-0.906, 2.831, 15.486], [-5.146, 4.946, 15.496], [1.159, 7.004, 15.503], [-6.156, 7.997, 15.521], [-1.97, 6.002, 15.515], [-3.046, 9.085, 15.557], [-7.186, 5.95, 17.077], [2.172, 9.083, 17.07], [-1.998, 11.168, 17.074], [-4.074, 6.996, 17.111], [0.096, 4.924, 17.138], [-3.031, 3.887, 17.134], [-5.1, 10.118, 17.157], [-0.948, 8.049, 17.16], [-1.989, 5.962, 18.707], [-0.949, 2.843, 18.684], [-6.143, 8.034, 18.722], [-5.109, 4.924, 18.674], [0.09, 10.124, 18.689], [1.134, 7.007, 18.693], [-4.067, 12.198, 18.691], [-3.024, 9.082, 18.725], [-3.03, 3.887, 20.286], [2.163, 9.075, 20.262], [-7.179, 5.959, 20.278], [-1.989, 11.158, 20.274], [-0.949, 8.04, 20.305], [0.089, 4.926, 20.293], [-5.105, 10.116, 20.308], [-4.065, 7.002, 20.293], [-1.987, 5.964, 21.872], [-0.951, 2.839, 21.842], [-6.142, 8.036, 21.885], [-5.102, 4.929, 21.851], [0.088, 10.116, 21.867], [1.127, 6.999, 21.853], [-4.066, 12.193, 21.862], [-3.021, 9.084, 21.881]]}, "structure_relaxed_in_r2scan": {"lattice_angstrom": [[4.154, 8.308, 0.0], [-8.308, 4.154, 0.0], [-0.25, -4.162, 40.721]], "species": ["Sc", "Sc", "Sc", "Sc", "Sc", "Sc", "Sc", "Sc", "Ir", "Ir", "Ir", "Ir", "Ir", "Ir", "Ir", "Ir", "Sc", "Sc", "Sc", "Sc", "Sc", "Sc", "Sc", "Sc", "As", "As", "As", "As", "As", "As", "Sc", "In", "In", "In", "In", "In", "As", "As", "As", "As", "As", "Ga", "Ga", "Ga", "Ga", "Ga", "As", "As", "As", "As", "As", "In", "In", "In", "In", "In", "As", "As", "As", "As", "As", "Ga", "Ga", "Ga", "Ga", "Ga", "As", "As", "As", "As", "As", "In", "In", "In", "In", "In", "As", "As", "As", "As", "As", "Ga", "Ga", "Ga", "Ga", "Ga", "As", "As", "As", "As", "As", "In", "In", "In", "In", "In", "As", "As", "As", "As", "As", "Ga", "Ga", "Ga", "Ga", "Sc", "Ga", "As", "As", "As", "As", "As", "Sc", "Sc", "Sc", "Sc", "Sc", "Sc", "Sc", "Sc", "Ir", "Ir", "Ir", "Ir", "Ir", "Ir", "Ir", "Ir", "Sc", "Sc", "Sc", "Sc", "Sc", "Sc", "Sc", "Sc", "Ir", "Ir", "Ir", "Ir", "Ir", "Ir", "Ir", "Ir", "Sc", "Sc", "Sc", "Sc", "Sc", "Sc", "Sc", "Sc", "Ir", "Ir", "Ir", "Ir", "Ir", "Ir", "Ir", "Ir"], "cartesian_positions_angstrom": [[-1.75, 4.926, -17.3], [-5.887, 7.019, -17.257], [1.383, 5.968, -17.253], [0.335, 9.072, -17.241], [-0.699, 1.805, -17.222], [-3.812, 11.177, -17.236], [-2.783, 8.046, -17.264], [-4.858, 3.898, -17.217], [-2.813, 2.818, -15.709], [-4.832, 9.107, -15.673], [0.334, 3.89, -15.666], [-3.831, 5.969, -15.635], [-0.698, 7.008, -15.693], [2.412, 8.031, -15.691], [-6.892, 4.954, -15.62], [-1.729, 10.134, -15.653], [-1.78, 4.88, -14.166], [-5.874, 7.148, -14.058], [0.274, 9.041, -13.984], [1.31, 5.856, -13.991], [-3.776, 11.165, -14.041], [-0.728, 1.951, -13.972], [-2.781, 7.971, -14.08], [-4.722, 3.924, -13.895], [-1.788, 10.08, -12.709], [-0.925, 6.71, -12.464], [-6.83, 5.118, -12.688], [2.409, 8.021, -13.024], [-2.414, 3.32, -12.073], [-6.017, 8.659, -11.682], [-0.302, 4.586, -10.953], [-6.212, 6.33, -10.354], [-2.167, 1.406, -10.232], [2.162, 6.817, -10.206], [-2.077, 7.089, -10.059], [-2.086, 9.863, -10.066], [-0.027, 2.125, -8.74], [0.025, 6.182, -8.623], [-4.162, 6.199, -8.713], [0.018, 10.384, -8.602], [-4.152, 10.448, -8.586], [-4.132, 4.154, -7.302], [-4.227, 8.296, -7.316], [0.058, 0.049, -7.275], [-0.016, 4.128, -7.262], [-0.023, 8.332, -7.232], [-6.195, 4.172, -5.91], [2.054, 4.146, -5.904], [2.101, 8.315, -5.922], [-2.084, 4.156, -5.908], [-2.129, 8.293, -5.924], [-2.077, 10.385, -4.323], [-6.231, 6.231, -4.323], [2.077, 6.231, -4.323], [-2.077, 2.077, -4.323], [-2.077, 6.231, -4.323], [-4.154, 2.077, -2.726], [-4.154, 6.231, -2.726], [-4.154, 10.385, -2.726], [0.0, 2.077, -2.726], [0.0, 6.231, -2.726], [-4.154, 4.154, -1.363], [-4.154, 8.308, -1.363], [0.0, 0.0, -1.363], [0.0, 4.154, -1.363], [0.0, 8.308, -1.363], [-6.231, 4.154, 0.0], [2.077, 4.154, 0.0], [2.077, 8.308, 0.0], [-2.077, 4.154, 0.0], [-2.077, 8.308, 0.0], [-2.077, 10.385, 1.597], [-6.231, 6.231, 1.597], [2.077, 6.231, 1.597], [-2.077, 2.077, 1.597], [-2.077, 6.231, 1.597], [-4.154, 2.077, 3.195], [-4.154, 6.231, 3.195], [-4.154, 10.385, 3.195], [0.0, 2.077, 3.195], [0.0, 6.231, 3.195], [-4.154, 4.154, 4.557], [-4.154, 8.308, 4.557], [0.0, 0.0, 4.557], [0.0, 4.154, 4.557], [0.0, 8.308, 4.557], [-6.213, 4.133, 5.923], [2.067, 4.179, 5.875], [2.048, 8.358, 5.944], [-2.067, 4.143, 5.945], [-2.061, 8.26, 5.933], [1.905, 6.237, 7.464], [-6.181, 6.273, 7.444], [-1.91, 10.336, 7.506], [-2.046, 6.198, 7.579], [-2.13, 2.109, 7.612], [-4.188, 10.376, 8.908], [0.066, 2.04, 9.036], [-4.157, 6.212, 9.12], [0.008, 10.384, 9.317], [-0.023, 6.232, 9.353], [-7.528, 4.119, 10.172], [-5.059, 4.187, 10.282], [-4.098, 8.337, 10.344], [0.167, 3.967, 10.546], [2.263, 6.701, 10.837], [0.062, 8.511, 11.047], [-2.271, 8.669, 11.881], [-6.041, 8.422, 11.905], [-4.223, 12.043, 12.463], [-1.093, 3.055, 12.483], [-4.984, 4.913, 12.69], [-7.184, 6.027, 13.772], [2.052, 9.084, 13.801], [-2.019, 10.959, 13.814], [-3.948, 7.125, 13.838], [0.143, 4.949, 13.993], [-0.938, 8.006, 14.015], [-5.151, 10.048, 14.036], [-2.994, 3.922, 14.026], [-4.082, 12.193, 15.456], [0.078, 10.095, 15.474], [-0.933, 2.811, 15.507], [-5.141, 4.915, 15.495], [1.14, 7.006, 15.499], [-6.159, 8.003, 15.539], [-1.974, 5.983, 15.512], [-3.069, 9.082, 15.56], [-7.19, 5.944, 17.069], [2.167, 9.076, 17.076], [-1.996, 11.157, 17.079], [-4.079, 6.986, 17.105], [0.092, 4.917, 17.142], [-3.035, 3.881, 17.128], [-5.113, 10.113, 17.159], [-0.953, 8.041, 17.149], [-1.993, 5.958, 18.718], [-0.952, 2.846, 18.695], [-6.144, 8.026, 18.73], [-5.112, 4.92, 18.683], [0.087, 10.117, 18.694], [1.125, 7.001, 18.701], [-4.067, 12.192, 18.696], [-3.024, 9.072, 18.731], [-3.032, 3.882, 20.284], [2.161, 9.074, 20.264], [-7.183, 5.96, 20.278], [-1.988, 11.154, 20.277], [-0.951, 8.038, 20.31], [0.09, 4.919, 20.302], [-5.107, 10.111, 20.312], [-4.069, 7.0, 20.299], [-1.991, 5.961, 21.881], [-0.959, 2.834, 21.846], [-6.144, 8.038, 21.892], [-5.105, 4.926, 21.849], [0.081, 10.116, 21.865], [1.125, 7.0, 21.852], [-4.065, 12.189, 21.859], [-3.024, 9.085, 21.891]]}}, {"contact_face": "(100)", "contact_strains_percent": [-3.6, -3.6], "area_angstrom2": 86.3, "formula": "As41Ga20In17Ir36Sc47", "electron_barrier_eV": -0.16, "hole_barrier_eV": 0.68, "interface_energy_J_per_m2": 0.38, "rough_electron_barriers_at_the_semiconductors_upper_and_lower_faces_from_the_field_in_its_middle_eV": [0.12, -0.44], "depth_of_the_deepest_atom_whose_bonding_differs_from_the_bulks_angstrom": 5.9, "k_mesh": [4, 4, 1], "largest_force_eV_per_angstrom": 0.064, "relaxation_settled": true, "thickest_mixed_layer_angstrom": 1.0, "contact_atoms": 83, "contact_atoms_over_3.6_angstrom_from_the_semiconductors": 56, "structure_from_the_learned_potential": {"lattice_angstrom": [[4.154, 8.308, 0.0], [-8.308, 4.154, 0.0], [0.705, -2.225, 39.09]], "species": ["Ir", "Ir", "Ir", "Ir", "Ir", "Ir", "Ir", "Ir", "Ir", "Sc", "Sc", "Sc", "Sc", "Sc", "Sc", "Sc", "Sc", "Sc", "As", "As", "As", "As", "As", "In", "Sc", "In", "Ga", "Ga", "Ga", "Ga", "Ga", "As", "As", "As", "As", "As", "In", "In", "In", "In", "In", "As", "As", "As", "As", "As", "Ga", "Ga", "Ga", "Ga", "Ga", "As", "As", "As", "As", "As", "In", "In", "In", "In", "In", "As", "As", "As", "As", "As", "Ga", "Ga", "Ga", "Ga", "Ga", "As", "As", "As", "As", "As", "In", "In", "In", "In", "In", "As", "As", "As", "As", "As", "Ga", "Ga", "Ga", "Ga", "Ga", "Sc", "As", "As", "As", "As", "As", "As", "Sc", "Sc", "Sc", "Sc", "Sc", "Sc", "Sc", "Sc", "Sc", "Ir", "Ir", "Ir", "Ir", "Ir", "Ir", "Ir", "Ir", "Ir", "Sc", "Sc", "Sc", "Sc", "Sc", "Sc", "Sc", "Sc", "Sc", "Ir", "Ir", "Ir", "Ir", "Ir", "Ir", "Ir", "Ir", "Ir", "Sc", "Sc", "Sc", "Sc", "Sc", "Sc", "Sc", "Sc", "Sc", "Ir", "Ir", "Ir", "Ir", "Ir", "Ir", "Ir", "Ir", "Ir", "Sc", "Sc", "Sc", "Sc", "Sc", "Sc", "Sc", "Sc", "Sc"], "cartesian_positions_angstrom": [[-3.581, 8.412, -13.011], [0.507, 2.859, -12.946], [3.272, 8.475, -12.942], [1.885, 5.662, -12.936], [-2.198, 11.217, -12.895], [-4.987, 5.655, -12.894], [-0.859, 7.051, -12.902], [0.556, 9.814, -12.856], [-2.233, 4.248, -12.782], [-4.328, 10.514, -11.458], [-5.664, 7.748, -11.379], [-7.127, 5.0, -11.261], [-0.119, 4.898, -11.264], [-4.332, 3.631, -11.198], [-2.86, 6.408, -11.253], [-1.519, 9.164, -11.292], [-1.588, 2.133, -11.096], [1.166, 7.665, -11.216], [-3.708, 8.588, -9.53], [3.223, 8.178, -9.532], [0.773, 3.057, -9.368], [-3.856, 1.938, -8.966], [-0.341, 6.389, -8.937], [-5.055, 5.795, -8.981], [2.348, 5.728, -8.524], [-2.419, 11.139, -9.062], [-4.119, 3.91, -7.288], [-4.048, 7.652, -7.204], [-0.074, -0.801, -7.086], [-0.066, 4.307, -7.41], [-0.022, 8.306, -7.418], [-6.257, 4.148, -5.941], [2.092, 4.249, -6.041], [2.019, 8.284, -5.948], [-2.051, 4.128, -5.98], [-2.032, 8.294, -5.948], [-2.077, 10.385, -4.323], [-6.231, 6.231, -4.323], [2.077, 6.231, -4.323], [-2.077, 2.077, -4.323], [-2.077, 6.231, -4.323], [-4.154, 2.077, -2.726], [-4.154, 6.231, -2.726], [-4.154, 10.385, -2.726], [0.0, 2.077, -2.726], [0.0, 6.231, -2.726], [-4.154, 4.154, -1.363], [-4.154, 8.308, -1.363], [0.0, 0.0, -1.363], [0.0, 4.154, -1.363], [0.0, 8.308, -1.363], [-6.231, 4.154, 0.0], [2.077, 4.154, 0.0], [2.077, 8.308, 0.0], [-2.077, 4.154, 0.0], [-2.077, 8.308, 0.0], [-2.077, 10.385, 1.597], [-6.231, 6.231, 1.597], [2.077, 6.231, 1.597], [-2.077, 2.077, 1.597], [-2.077, 6.231, 1.597], [-4.154, 2.077, 3.195], [-4.154, 6.231, 3.195], [-4.154, 10.385, 3.195], [0.0, 2.077, 3.195], [0.0, 6.231, 3.195], [-4.154, 4.154, 4.557], [-4.154, 8.308, 4.557], [0.0, 0.0, 4.557], [0.0, 4.154, 4.557], [0.0, 8.308, 4.557], [-6.238, 4.152, 5.968], [2.083, 4.203, 5.891], [2.099, 8.232, 5.931], [-2.078, 4.112, 5.954], [-2.099, 8.343, 5.917], [-2.13, 6.251, 7.47], [-6.322, 6.312, 7.464], [-2.063, 1.971, 7.519], [-2.066, 10.38, 7.589], [2.007, 6.188, 7.601], [-4.179, 10.233, 9.158], [0.068, 10.318, 9.16], [-0.135, 6.372, 9.159], [-4.267, 5.956, 9.258], [0.024, 2.292, 9.216], [-0.818, 4.341, 10.317], [-3.841, 8.063, 10.411], [-3.276, 3.937, 10.433], [-0.067, 8.354, 10.63], [-6.462, 6.076, 10.8], [-4.409, 10.641, 11.712], [-2.078, 8.762, 12.086], [-5.476, 7.879, 12.343], [1.546, 7.762, 12.445], [-7.281, 4.648, 12.605], [-0.396, 4.726, 12.698], [-4.042, 3.479, 12.71], [-0.866, 6.97, 14.139], [-2.116, 10.983, 14.207], [1.834, 5.517, 14.23], [-5.005, 5.529, 14.236], [0.536, 2.729, 14.262], [0.637, 9.657, 14.276], [-3.63, 8.281, 14.312], [3.314, 8.273, 14.427], [-2.22, 4.159, 14.462], [-4.294, 10.338, 15.892], [-2.925, 6.248, 15.927], [-1.492, 8.978, 15.934], [-7.03, 4.812, 15.967], [-5.721, 7.587, 15.956], [-1.517, 2.046, 15.981], [1.208, 7.568, 15.993], [-4.337, 3.431, 16.009], [-0.114, 4.85, 16.015], [-2.222, 4.14, 17.717], [0.561, 2.739, 17.698], [-4.996, 5.514, 17.686], [0.549, 9.663, 17.7], [3.331, 8.262, 17.704], [-2.219, 11.044, 17.673], [-0.839, 6.902, 17.686], [1.934, 5.51, 17.686], [-3.612, 8.291, 17.679], [-2.916, 6.212, 19.369], [-0.142, 4.823, 19.395], [-5.679, 7.592, 19.385], [-4.298, 3.438, 19.386], [-1.523, 2.049, 19.367], [-7.063, 4.815, 19.39], [-1.531, 8.975, 19.372], [1.244, 7.587, 19.387], [-4.295, 10.356, 19.37], [-2.218, 4.127, 21.063], [0.55, 2.74, 21.065], [-4.988, 5.511, 21.063], [0.552, 9.666, 21.059], [3.32, 8.279, 21.06], [-2.218, 11.049, 21.058], [-0.835, 6.898, 21.06], [1.935, 5.51, 21.064], [-3.604, 8.282, 21.06], [-2.906, 6.203, 22.748], [-0.142, 4.817, 22.763], [-5.687, 7.589, 22.766], [-4.292, 3.428, 22.75], [-1.53, 2.045, 22.749], [-7.072, 4.815, 22.75], [-1.518, 8.982, 22.751], [1.244, 7.597, 22.752], [-4.299, 10.364, 22.742], [-2.212, 4.105, 24.435], [0.531, 2.726, 24.434], [-4.991, 5.494, 24.405], [0.562, 9.671, 24.458], [3.306, 8.283, 24.445], [-2.218, 11.051, 24.429], [-0.815, 6.91, 24.419], [1.926, 5.522, 24.431], [-3.6, 8.296, 24.396]]}, "structure_relaxed_in_r2scan": {"lattice_angstrom": [[4.154, 8.308, 0.0], [-8.308, 4.154, 0.0], [0.705, -2.219, 38.991]], "species": ["Ir", "Ir", "Ir", "Ir", "Ir", "Ir", "Ir", "Ir", "Ir", "Sc", "Sc", "Sc", "Sc", "Sc", "Sc", "Sc", "Sc", "Sc", "As", "As", "As", "As", "As", "In", "Sc", "In", "Ga", "Ga", "Ga", "Ga", "Ga", "As", "As", "As", "As", "As", "In", "In", "In", "In", "In", "As", "As", "As", "As", "As", "Ga", "Ga", "Ga", "Ga", "Ga", "As", "As", "As", "As", "As", "In", "In", "In", "In", "In", "As", "As", "As", "As", "As", "Ga", "Ga", "Ga", "Ga", "Ga", "As", "As", "As", "As", "As", "In", "In", "In", "In", "In", "As", "As", "As", "As", "As", "Ga", "Ga", "Ga", "Ga", "Ga", "Sc", "As", "As", "As", "As", "As", "As", "Sc", "Sc", "Sc", "Sc", "Sc", "Sc", "Sc", "Sc", "Sc", "Ir", "Ir", "Ir", "Ir", "Ir", "Ir", "Ir", "Ir", "Ir", "Sc", "Sc", "Sc", "Sc", "Sc", "Sc", "Sc", "Sc", "Sc", "Ir", "Ir", "Ir", "Ir", "Ir", "Ir", "Ir", "Ir", "Ir", "Sc", "Sc", "Sc", "Sc", "Sc", "Sc", "Sc", "Sc", "Sc", "Ir", "Ir", "Ir", "Ir", "Ir", "Ir", "Ir", "Ir", "Ir", "Sc", "Sc", "Sc", "Sc", "Sc", "Sc", "Sc", "Sc", "Sc"], "cartesian_positions_angstrom": [[-3.588, 8.392, -12.974], [0.51, 2.841, -12.911], [3.28, 8.436, -12.934], [1.9, 5.637, -12.935], [-2.212, 11.188, -12.902], [-4.995, 5.628, -12.874], [-0.852, 7.025, -12.886], [0.548, 9.785, -12.854], [-2.237, 4.233, -12.794], [-4.321, 10.484, -11.443], [-5.676, 7.727, -11.383], [-7.143, 4.954, -11.253], [-0.117, 4.902, -11.274], [-4.337, 3.568, -11.233], [-2.876, 6.376, -11.264], [-1.527, 9.119, -11.302], [-1.578, 2.125, -11.122], [1.201, 7.663, -11.261], [-3.731, 8.507, -9.505], [3.223, 8.179, -9.508], [0.756, 3.029, -9.35], [-3.775, 1.906, -8.982], [-0.307, 6.336, -8.89], [-5.088, 5.782, -8.962], [2.39, 5.735, -8.542], [-2.395, 11.096, -9.045], [-4.084, 3.888, -7.359], [-4.083, 7.664, -7.17], [-0.091, -0.722, -7.085], [-0.028, 4.278, -7.384], [-0.025, 8.289, -7.441], [-6.259, 4.155, -5.958], [2.094, 4.234, -5.989], [1.988, 8.283, -5.929], [-2.043, 4.129, -5.974], [-2.039, 8.296, -5.946], [-2.077, 10.385, -4.323], [-6.231, 6.231, -4.323], [2.077, 6.231, -4.323], [-2.077, 2.077, -4.323], [-2.077, 6.231, -4.323], [-4.154, 2.077, -2.726], [-4.154, 6.231, -2.726], [-4.154, 10.385, -2.726], [0.0, 2.077, -2.726], [0.0, 6.231, -2.726], [-4.154, 4.154, -1.363], [-4.154, 8.308, -1.363], [0.0, 0.0, -1.363], [0.0, 4.154, -1.363], [0.0, 8.308, -1.363], [-6.231, 4.154, 0.0], [2.077, 4.154, 0.0], [2.077, 8.308, 0.0], [-2.077, 4.154, 0.0], [-2.077, 8.308, 0.0], [-2.077, 10.385, 1.597], [-6.231, 6.231, 1.597], [2.077, 6.231, 1.597], [-2.077, 2.077, 1.597], [-2.077, 6.231, 1.597], [-4.154, 2.077, 3.195], [-4.154, 6.231, 3.195], [-4.154, 10.385, 3.195], [0.0, 2.077, 3.195], [0.0, 6.231, 3.195], [-4.154, 4.154, 4.557], [-4.154, 8.308, 4.557], [0.0, 0.0, 4.557], [0.0, 4.154, 4.557], [0.0, 8.308, 4.557], [-6.238, 4.189, 5.961], [2.079, 4.181, 5.899], [2.096, 8.244, 5.921], [-2.06, 4.106, 5.93], [-2.085, 8.372, 5.88], [-2.099, 6.275, 7.41], [-6.22, 6.314, 7.555], [-2.083, 1.977, 7.541], [-2.036, 10.404, 7.565], [2.035, 6.19, 7.591], [-4.147, 10.294, 9.119], [0.056, 10.376, 9.17], [-0.105, 6.494, 9.092], [-4.104, 6.051, 9.091], [0.026, 2.426, 9.128], [-0.925, 4.495, 10.182], [-3.821, 8.095, 10.324], [-3.37, 4.053, 10.423], [-0.061, 8.412, 10.658], [-7.415, 6.724, 11.396], [-4.438, 10.634, 11.682], [-2.098, 8.743, 12.083], [-5.364, 7.833, 12.255], [1.531, 7.718, 12.438], [-7.336, 4.615, 12.585], [-0.367, 4.549, 12.606], [-4.053, 3.469, 12.705], [-0.836, 6.89, 14.213], [-2.161, 10.987, 14.255], [1.877, 5.452, 14.292], [-4.997, 5.531, 14.236], [0.499, 2.679, 14.414], [0.603, 9.635, 14.284], [-3.61, 8.238, 14.346], [3.264, 8.255, 14.475], [-2.213, 4.109, 14.458], [-4.297, 10.314, 15.93], [-2.918, 6.201, 15.939], [-1.504, 8.942, 15.926], [-7.036, 4.774, 15.994], [-5.702, 7.555, 15.978], [-1.543, 2.013, 16.024], [1.196, 7.535, 16.007], [-4.33, 3.404, 15.991], [-0.127, 4.82, 16.03], [-2.231, 4.113, 17.718], [0.552, 2.711, 17.717], [-4.993, 5.487, 17.681], [0.535, 9.639, 17.697], [3.316, 8.238, 17.716], [-2.217, 11.016, 17.671], [-0.844, 6.878, 17.693], [1.935, 5.482, 17.692], [-3.607, 8.257, 17.679], [-2.918, 6.184, 19.353], [-0.145, 4.799, 19.368], [-5.678, 7.564, 19.362], [-4.306, 3.413, 19.364], [-1.534, 2.024, 19.356], [-7.065, 4.787, 19.363], [-1.536, 8.95, 19.357], [1.235, 7.562, 19.366], [-4.293, 10.328, 19.35], [-2.223, 4.104, 21.029], [0.546, 2.719, 21.027], [-4.991, 5.488, 21.024], [0.546, 9.645, 21.025], [3.314, 8.257, 21.025], [-2.222, 11.029, 21.022], [-0.838, 6.874, 21.028], [1.932, 5.49, 21.024], [-3.607, 8.258, 21.023], [-2.91, 6.176, 22.705], [-0.143, 4.793, 22.717], [-5.692, 7.566, 22.714], [-4.297, 3.408, 22.713], [-1.532, 2.024, 22.713], [-7.077, 4.796, 22.707], [-1.521, 8.96, 22.71], [1.243, 7.575, 22.711], [-4.302, 10.346, 22.699], [-2.216, 4.092, 24.362], [0.533, 2.708, 24.36], [-4.994, 5.478, 24.331], [0.56, 9.652, 24.374], [3.306, 8.266, 24.374], [-2.223, 11.037, 24.354], [-0.821, 6.884, 24.343], [1.927, 5.5, 24.345], [-3.604, 8.27, 24.313]]}}, {"contact_face": "(110)", "contact_strains_percent": [2.2, -3.6], "area_angstrom2": 86.3, "formula": "As45Ga20In20Ir31Sc39", "electron_barrier_eV": -0.11, "hole_barrier_eV": 0.63, "interface_energy_J_per_m2": 0.62, "rough_electron_barriers_at_the_semiconductors_upper_and_lower_faces_from_the_field_in_its_middle_eV": [-0.42, 0.2], "k_mesh": [4, 4, 1], "largest_force_eV_per_angstrom": 0.047, "relaxation_settled": true, "thickest_mixed_layer_angstrom": 2.3, "contact_atoms": 70, "contact_atoms_over_3.6_angstrom_from_the_semiconductors": 39, "structure_from_the_learned_potential": {"lattice_angstrom": [[4.154, 8.308, 0.0], [-8.308, 4.154, 0.0], [-2.697, -2.03, 38.74]], "species": ["Sc", "Sc", "Sc", "Sc", "Sc", "Sc", "Ir", "Ir", "Ir", "Ir", "Ir", "Ir", "Ir", "Sc", "Sc", "Ir", "Sc", "Ir", "Sc", "Sc", "Sc", "As", "As", "As", "As", "As", "In", "Sc", "In", "In", "In", "As", "As", "As", "As", "As", "In", "Ga", "Ga", "Ga", "Ga", "Ga", "As", "As", "As", "As", "As", "In", "In", "In", "In", "In", "As", "As", "As", "As", "As", "Ga", "Ga", "Ga", "Ga", "Ga", "As", "As", "As", "As", "As", "In", "In", "In", "In", "In", "As", "As", "As", "As", "As", "Ga", "Ga", "Ga", "Ga", "Ga", "As", "As", "As", "As", "As", "In", "In", "In", "In", "In", "As", "As", "As", "As", "As", "Ga", "Ga", "Ga", "Sc", "Ga", "Sc", "Ga", "As", "As", "As", "As", "As", "Ir", "Sc", "Sc", "Sc", "Ir", "Sc", "Ir", "Sc", "Sc", "Ir", "Ir", "Ir", "Ir", "Ir", "Ir", "Ir", "Sc", "Sc", "Sc", "Sc", "Sc", "Sc", "Ir", "Ir", "Ir", "Ir", "Ir", "Ir", "Sc", "Sc", "Sc", "Sc", "Sc", "Sc", "Ir", "Ir", "Ir", "Ir", "Ir", "Ir", "Sc", "Sc", "Sc", "Sc", "Sc", "Sc"], "cartesian_positions_angstrom": [[-1.193, 8.678, -15.89], [-3.995, 10.118, -15.845], [-3.291, 4.551, -15.78], [-0.563, 3.193, -15.803], [1.577, 7.335, -15.823], [-6.087, 5.962, -15.815], [-0.881, 5.946, -15.882], [-2.943, 1.778, -15.795], [-5.692, 3.161, -15.779], [-6.449, 8.747, -15.798], [-3.641, 7.306, -15.811], [-8.513, 4.59, -15.748], [-2.457, 9.468, -13.757], [0.446, 5.336, -13.558], [-4.993, 8.213, -13.581], [-4.71, 5.4, -13.598], [-1.568, 1.096, -13.424], [-7.485, 6.666, -13.582], [-4.3, 2.507, -13.423], [-2.32, 6.62, -13.446], [-7.126, 3.757, -13.525], [-1.861, 3.882, -13.193], [0.16, 8.04, -13.371], [-2.97, 8.553, -11.538], [-6.85, 8.211, -11.51], [-5.293, 4.096, -11.422], [-7.764, 5.446, -11.105], [-4.788, 6.62, -10.985], [2.949, 6.636, -11.384], [-2.134, 10.411, -9.785], [-2.441, 1.823, -10.479], [0.398, 6.3, -8.852], [-0.235, 2.062, -8.721], [-4.116, 6.221, -8.55], [-4.478, 10.455, -8.716], [-4.107, 2.022, -8.462], [-1.85, 6.285, -10.146], [-4.109, 4.183, -7.178], [-4.174, 8.34, -7.293], [-0.098, 0.029, -7.318], [0.062, 4.259, -7.447], [-0.003, 8.154, -7.247], [-6.275, 4.155, -5.946], [2.059, 4.15, -5.946], [2.055, 8.301, -5.876], [-1.982, 4.154, -5.938], [-2.093, 8.32, -5.926], [-2.077, 10.385, -4.323], [-6.231, 6.231, -4.323], [2.077, 6.231, -4.323], [-2.077, 2.077, -4.323], [-2.077, 6.231, -4.323], [-4.154, 2.077, -2.726], [-4.154, 6.231, -2.726], [-4.154, 10.385, -2.726], [0.0, 2.077, -2.726], [0.0, 6.231, -2.726], [-4.154, 4.154, -1.363], [-4.154, 8.308, -1.363], [0.0, 0.0, -1.363], [0.0, 4.154, -1.363], [0.0, 8.308, -1.363], [-6.231, 4.154, 0.0], [2.077, 4.154, 0.0], [2.077, 8.308, 0.0], [-2.077, 4.154, 0.0], [-2.077, 8.308, 0.0], [-2.077, 10.385, 1.597], [-6.231, 6.231, 1.597], [2.077, 6.231, 1.597], [-2.077, 2.077, 1.597], [-2.077, 6.231, 1.597], [-4.154, 2.077, 3.195], [-4.154, 6.231, 3.195], [-4.154, 10.385, 3.195], [0.0, 2.077, 3.195], [0.0, 6.231, 3.195], [-4.154, 4.154, 4.557], [-4.154, 8.308, 4.557], [0.0, 0.0, 4.557], [0.0, 4.154, 4.557], [0.0, 8.308, 4.557], [-6.205, 4.185, 5.882], [2.049, 4.174, 5.952], [2.057, 8.298, 5.924], [-2.091, 4.097, 5.943], [-2.044, 8.241, 6.009], [-1.922, 10.445, 7.442], [-6.216, 6.225, 7.488], [1.888, 6.258, 7.532], [-2.19, 2.025, 7.547], [-2.108, 6.087, 7.612], [-4.136, 10.386, 8.784], [-0.02, 2.091, 9.156], [-4.223, 6.175, 9.278], [-0.082, 6.302, 9.318], [-4.165, 2.228, 9.377], [-3.38, 8.426, 10.02], [-4.23, 12.284, 10.264], [-0.928, 8.38, 10.445], [-1.959, 2.34, 11.006], [-4.011, 4.363, 11.17], [-6.416, 6.509, 11.146], [1.048, 5.669, 11.482], [1.962, 8.052, 11.598], [-6.406, 3.894, 11.718], [-4.918, 8.673, 11.855], [-1.092, 7.882, 13.019], [-0.349, 2.507, 13.142], [-3.539, 3.976, 13.61], [3.847, 8.086, 13.652], [-3.797, 6.804, 13.672], [-1.143, 5.164, 13.672], [-6.203, 5.442, 13.724], [-1.79, 10.547, 13.735], [1.26, 6.781, 13.801], [1.103, 9.568, 13.814], [1.703, 4.047, 13.878], [-4.258, 9.655, 13.989], [-2.539, 5.989, 15.998], [-5.282, 7.353, 16.018], [-3.199, 11.553, 16.019], [2.319, 8.776, 16.039], [-0.412, 10.199, 16.053], [0.232, 4.709, 16.054], [-0.164, 7.441, 15.976], [-4.936, 4.6, 15.985], [0.564, 1.868, 15.948], [-2.142, 3.263, 15.984], [-2.867, 8.753, 16.072], [2.65, 6.061, 16.133], [-3.554, 3.922, 18.306], [-1.486, 8.082, 18.338], [-6.351, 5.301, 18.294], [-4.259, 9.439, 18.356], [-0.789, 2.549, 18.283], [1.263, 6.713, 18.373], [-1.839, 10.849, 18.33], [-3.919, 6.666, 18.323], [3.71, 8.086, 18.336], [1.619, 3.915, 18.329], [0.938, 9.469, 18.326], [-1.146, 5.326, 18.322], [-0.463, 10.151, 20.61], [-2.512, 5.989, 20.599], [-3.229, 11.512, 20.633], [-5.311, 7.368, 20.616], [2.308, 8.782, 20.615], [0.229, 4.616, 20.624], [-2.872, 8.758, 20.633], [-4.97, 4.593, 20.597], [2.659, 6.003, 20.646], [0.578, 1.831, 20.615], [-0.103, 7.397, 20.641], [-2.187, 3.225, 20.595]]}, "structure_relaxed_in_r2scan": {"lattice_angstrom": [[4.154, 8.308, 0.0], [-8.308, 4.154, 0.0], [-2.679, -2.005, 38.705]], "species": ["Sc", "Sc", "Sc", "Sc", "Sc", "Sc", "Ir", "Ir", "Ir", "Ir", "Ir", "Ir", "Ir", "Sc", "Sc", "Ir", "Sc", "Ir", "Sc", "Sc", "Sc", "As", "As", "As", "As", "As", "In", "Sc", "In", "In", "In", "As", "As", "As", "As", "As", "In", "Ga", "Ga", "Ga", "Ga", "Ga", "As", "As", "As", "As", "As", "In", "In", "In", "In", "In", "As", "As", "As", "As", "As", "Ga", "Ga", "Ga", "Ga", "Ga", "As", "As", "As", "As", "As", "In", "In", "In", "In", "In", "As", "As", "As", "As", "As", "Ga", "Ga", "Ga", "Ga", "Ga", "As", "As", "As", "As", "As", "In", "In", "In", "In", "In", "As", "As", "As", "As", "As", "Ga", "Ga", "Ga", "Sc", "Ga", "Sc", "Ga", "As", "As", "As", "As", "As", "Ir", "Sc", "Sc", "Sc", "Ir", "Sc", "Ir", "Sc", "Sc", "Ir", "Ir", "Ir", "Ir", "Ir", "Ir", "Ir", "Sc", "Sc", "Sc", "Sc", "Sc", "Sc", "Ir", "Ir", "Ir", "Ir", "Ir", "Ir", "Sc", "Sc", "Sc", "Sc", "Sc", "Sc", "Ir", "Ir", "Ir", "Ir", "Ir", "Ir", "Sc", "Sc", "Sc", "Sc", "Sc", "Sc"], "cartesian_positions_angstrom": [[-1.217, 8.662, -15.886], [-4.016, 10.09, -15.823], [-3.335, 4.53, -15.784], [-0.611, 3.172, -15.809], [1.545, 7.318, -15.804], [-6.128, 5.938, -15.824], [-0.911, 5.927, -15.874], [-2.976, 1.766, -15.801], [-5.735, 3.136, -15.777], [-6.477, 8.722, -15.787], [-3.685, 7.289, -15.802], [-8.546, 4.562, -15.737], [-2.434, 9.451, -13.722], [0.427, 5.34, -13.584], [-5.003, 8.193, -13.578], [-4.771, 5.424, -13.605], [-1.627, 1.061, -13.405], [-7.557, 6.645, -13.586], [-4.308, 2.527, -13.463], [-2.354, 6.535, -13.5], [-7.166, 3.715, -13.53], [-1.804, 3.836, -13.125], [0.092, 8.028, -13.302], [-3.009, 8.484, -11.546], [-6.894, 8.159, -11.526], [-5.278, 4.106, -11.437], [-7.777, 5.436, -11.087], [-4.824, 6.632, -10.963], [2.418, 6.707, -10.966], [-2.127, 10.377, -9.889], [-2.446, 1.859, -10.506], [0.331, 6.329, -8.869], [-0.231, 2.052, -8.697], [-4.1, 6.222, -8.528], [-4.38, 10.441, -8.639], [-4.118, 2.058, -8.494], [-1.894, 6.199, -10.204], [-4.086, 4.181, -7.184], [-4.12, 8.334, -7.265], [-0.051, 0.034, -7.284], [0.118, 4.221, -7.469], [0.031, 8.221, -7.272], [-6.243, 4.161, -5.926], [2.092, 4.153, -5.935], [2.072, 8.304, -5.873], [-1.949, 4.159, -5.943], [-2.046, 8.313, -5.909], [-2.077, 10.385, -4.323], [-6.231, 6.231, -4.323], [2.077, 6.231, -4.323], [-2.077, 2.077, -4.323], [-2.077, 6.231, -4.323], [-4.154, 2.077, -2.726], [-4.154, 6.231, -2.726], [-4.154, 10.385, -2.726], [0.0, 2.077, -2.726], [0.0, 6.231, -2.726], [-4.154, 4.154, -1.363], [-4.154, 8.308, -1.363], [0.0, 0.0, -1.363], [0.0, 4.154, -1.363], [0.0, 8.308, -1.363], [-6.231, 4.154, 0.0], [2.077, 4.154, 0.0], [2.077, 8.308, 0.0], [-2.077, 4.154, 0.0], [-2.077, 8.308, 0.0], [-2.077, 10.385, 1.597], [-6.231, 6.231, 1.597], [2.077, 6.231, 1.597], [-2.077, 2.077, 1.597], [-2.077, 6.231, 1.597], [-4.154, 2.077, 3.195], [-4.154, 6.231, 3.195], [-4.154, 10.385, 3.195], [0.0, 2.077, 3.195], [0.0, 6.231, 3.195], [-4.154, 4.154, 4.557], [-4.154, 8.308, 4.557], [0.0, 0.0, 4.557], [0.0, 4.154, 4.557], [0.0, 8.308, 4.557], [-6.207, 4.199, 5.866], [2.054, 4.173, 5.936], [2.062, 8.294, 5.906], [-2.084, 4.088, 5.936], [-2.045, 8.234, 5.997], [-1.905, 10.453, 7.422], [-6.167, 6.232, 7.501], [1.913, 6.258, 7.531], [-2.175, 2.005, 7.552], [-2.089, 6.076, 7.624], [-4.115, 10.437, 8.769], [0.012, 2.137, 9.129], [-4.191, 6.172, 9.273], [-0.035, 6.285, 9.327], [-4.16, 2.209, 9.329], [-3.368, 8.452, 9.986], [-4.211, 12.326, 10.262], [-0.911, 8.372, 10.404], [-1.904, 2.339, 10.981], [-3.981, 4.333, 11.261], [-6.388, 6.45, 11.153], [1.142, 5.701, 11.485], [1.98, 8.096, 11.592], [-6.397, 3.835, 11.702], [-4.922, 8.675, 11.833], [-1.075, 7.903, 12.946], [-0.265, 2.532, 13.058], [-3.575, 4.026, 13.693], [3.833, 8.109, 13.678], [-3.801, 6.827, 13.708], [-1.168, 5.163, 13.669], [-6.208, 5.451, 13.699], [-1.832, 10.539, 13.753], [1.241, 6.791, 13.788], [1.085, 9.63, 13.798], [1.715, 4.067, 13.89], [-4.265, 9.698, 13.983], [-2.549, 6.005, 15.991], [-5.303, 7.37, 16.026], [-3.228, 11.562, 16.034], [2.298, 8.799, 16.009], [-0.436, 10.189, 16.044], [0.211, 4.695, 16.039], [-0.182, 7.45, 15.97], [-4.979, 4.612, 15.994], [0.552, 1.877, 15.967], [-2.172, 3.272, 16.014], [-2.894, 8.77, 16.08], [2.634, 6.068, 16.13], [-3.578, 3.927, 18.302], [-1.507, 8.079, 18.333], [-6.373, 5.306, 18.296], [-4.285, 9.44, 18.351], [-0.814, 2.549, 18.29], [1.235, 6.709, 18.353], [-1.862, 10.854, 18.316], [-3.942, 6.669, 18.311], [3.685, 8.086, 18.322], [1.6, 3.92, 18.32], [0.912, 9.469, 18.311], [-1.165, 5.331, 18.312], [-0.485, 10.151, 20.596], [-2.532, 5.987, 20.589], [-3.25, 11.513, 20.61], [-5.329, 7.364, 20.601], [2.281, 8.779, 20.601], [0.208, 4.612, 20.616], [-2.898, 8.759, 20.607], [-4.99, 4.597, 20.584], [2.64, 6.001, 20.631], [0.56, 1.83, 20.599], [-0.121, 7.394, 20.621], [-2.208, 3.228, 20.58]]}}], "notes_on_the_results": {"notes": ["in cells 1, 2 and 3 the two interfaces together are rich in the semiconductor's anions, as the search could choose among a face's endings and add atoms; a real contact with fewer to draw on could have another barrier", "at electron barriers under 0.17 eV the Fermi level is inside r²SCAN's own conduction band, whose electrons may hold the barrier up", "in 2 of its 3 cells the two crystals have mixed, so the interface isn't abrupt: the barrier there is that of the mixed layer found, and not of the contact's own crystal and face, and the interface energy includes the heat of that reaction, as far as this thin cell and short search let it go", "the search could add or remove atoms at the chemical potentials given, as if from a reservoir, and the interface energy includes what that gained; had the two crystals been their only source, with pure elements left over or the alloy's proportions shifted, the same cells would give 1.63 J/m², or less if those elements reacted in turn", "along (001) this ordered alloy is a stack of pure planes, and the search tried only three of each face's four endings, so which parent compound's layer meets the contact, and a surplus of up to a plane, may come from that limit or from only a slight preference", "the calculated gap is 0.2 to 0.4 eV narrower than the measured one"]}, "run_times": ["structure search with the learned potential PET-MAD, 5 runs (116 to 174 atoms): 423 to 590 s each on 16 vCPUs (AMD EPYC, Intel Xeon).", "r²SCAN relaxation in our DFT code, 3 runs (155 to 161 atoms): 330 to 571 s each on 16 vCPUs (AMD EPYC, Intel Xeon).", "r²SCAN single point in our DFT code (160 atoms): 855 s on 60 vCPUs (Intel Xeon).", "r²SCAN single point in our DFT code, 2 runs (155 to 161 atoms): 195 s each on 60 vCPUs (AMD EPYC, Intel Xeon)."]}